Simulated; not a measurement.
{"formula": "Ba2Ca2Mg15", "space_group": "R-3m", "property": "orbital make-up of the electronic states", "method": {"name": "r²SCAN, with Löwdin's projections of the states", "program": "our DFT code", "known_error": "In our tests on 61 crystals, our DFT code and VASP agreed within 0.05 eV on a centre and 1 point on a share nine times in ten, but another choice of orbitals often changes a share by 10 to 60% of itself, and typically moves a centre by 0.1 eV, or by 0.3 for an early metal's d and 0.7 for a metal's p."}, "notes": ["Our DFT code projects the states on free atoms' orbitals, made orthogonal by Löwdin's method, and our own script averages over energy, so counts and shares are approximate.", "A shell's centre is the mean energy of the middle 80% of its filled states, over all its element's atoms, and its marks are the means around their 10% and 90% points. Its count includes its share of the bonds, so a formally empty shell has one too.", "Energies are from the Fermi level, and states are counted down to −17 eV. A shell may have gaps between its marks, so its centre is a mean and needn't be a level. Weight in a distant band can pull a mark far out, and the centre too.", "Densities of states are of both spins, and are converged to about 5%, except beside narrow peaks and in dips. Those at the Fermi level are averaged over about 0.1 eV, so beside a steep edge they take in its tail.", "The empty d shells of Ba and Ca are projected on for the shares, and not for the counts.", "The d shells of Ba and Ca are wide enough to take in part of the neighbours' states, so their weight at the Fermi level can be too high.", "These states are calculated without spin–orbit coupling, which would split Ba 5p."], "caution": "Some of these results are doubtful; see the notes after them.", "structure": {"cell": {"a": 10.94, "c": 15.622}, "sites": [["Ba", "6c", 0, 0, 0.3437], ["Ca", "6c", 0, 0, 0.1039], ["Mg", "9d", 0.5, 0, 0.5], ["Mg", "18f", 0.2979, 0, 0], ["Mg", "18h", 0.1637, 0.8363, 0.4866]], "relaxed_in": "r²SCAN", "starting_structure": "a calculated one from the Alexandria database"}, "values": {"filled_shells": {"Ba 5p": {"electrons_per_atom": 6.0, "centre_eV": -13.95, "lower_mark_eV": -14.0, "upper_mark_eV": -13.9}}, "states_at_the_fermi_level_per_eV_per_atom": 0.54, "mean_states_per_eV_per_atom_in_ranges_from_the_fermi_level": {"−1.5 to 0 eV": 0.52, "−0.3 to 0 eV": 0.53, "0 to 0.3 eV": 0.53, "0 to 1.5 eV": 0.61}, "shares_at_the_fermi_level_percent": {"Ba 5d": 23, "Ca 3d": 13, "the rest": 64}, "states_at_the_fermi_level_per_eV_per_atom_of_its_element": {"Ba 5d": 1.18, "Ca 3d": 0.65}}, "ground_state": {"method": "r²SCAN", "program": "our DFT code", "energy_above_hull_meV_per_atom": 35, "magnetic_order": "none"}, "notes_on_the_results": {"notes": ["Within 1.5 eV of the Fermi level the density of states, per eV and atom and averaged over about 0.1 eV, is highest (0.78) at +1.05 eV. Within 1.5 eV of the Fermi level it is lowest (0.39) at −1.35 eV.", "The rest of the states lies in shells that aren't named, such as most elements' outer s, or in no orbital, as between the atoms. At the Fermi level it is so large that the named shells are a poor description. Most metals' empty p shells aren't projected on, so their neighbours' counts and shares take in part of that weight."]}, "run_times": {"this_property": ["Our DFT code, r²SCAN single point with density of states, 2 runs (19 atoms, 5×5×5 k-mesh, 8×8×8 k-mesh for the density of states): 38 to 81 s each on 16 vCPUs (Intel Xeon).", "Of these, the runs added for the analysis of the shells (methods run: r²SCAN) used 10 vCPU-minutes.", "Of these, the runs added for the analysis of the Fermi level (methods run: r²SCAN) used 22 vCPU-minutes.", "A calculation may also rest on runs that weren't added for it."]}}